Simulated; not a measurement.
{"formula": "Ba2CuCl6", "space_group": "P2_1/c", "property": "relaxed structure and formation energy", "method": {"name": "r²SCAN+rVV10", "program": "dft"}, "notes": ["A learned potential took the relaxation's first steps, and DFT finished it. No distortion of lower symmetry was looked for, except any that an order of spins or orbitals brings, so the crystal may be unstable against one.", "The hull is built from a list of measured and predicted phases of these elements, in the same method. Most of those were relaxed by a learned potential and then loosely by DFT, which in a few left the potential's cell as it was.", "In our tests the cohesive energies of 22 transition metals missed by 0.4 eV per atom on average, and a compound carries its elements' errors in proportion.", "A label such as Cl1 counts that element's sites, in the structure's order.", "The formation energy is relative to bcc Ba, fcc Cu and Cl₂ molecules.", "Our list of phases has no other structure of this formula, so none was compared.", "Without a U, the gap in r²SCAN+rVV10 of a compound with moments on an open d shell can be several times too narrow.", "r²SCAN+rVV10 can choose the wrong magnetic order, or give one to a crystal that really has none."], "caution": "Some of these results are doubtful; see the notes after them.", "structure": {"cell": {"a": 6.353, "b": 8.17, "c": 11.239, "beta": 123.06}, "sites": [["Ba", "4e", 0.2915, 0.1118, 0.7363], ["Cu", "2a", 0, 0, 0], ["Cl", "4e", 0.1593, 0.0127, 0.2378], ["Cl", "4e", 0.2233, 0.687, 0.0486], ["Cl", "4e", 0.3464, 0.1476, 0.037]], "relaxed_in": "r²SCAN+rVV10", "before_relaxation": {"source": "a calculated one from the Alexandria database", "space_group": "P2_1/c", "cell": {"a": 6.501, "b": 8.499, "c": 11.41, "beta": 123.42}, "sites": [["Ba", "4e", 0.2891, 0.1186, 0.7345], ["Cu", "2a", 0, 0, 0], ["Cl", "4e", 0.1468, 0.0176, 0.234], ["Cl", "4e", 0.2254, 0.6791, 0.0557], ["Cl", "4e", 0.3451, 0.1379, 0.0402]]}}, "values": {"formation_energy_eV_per_atom": -2.277, "energy_above_hull_meV_per_atom": 11, "cohesive_energy_eV_per_atom": 4.11, "band_gap_eV": 1.16, "gap_is_direct": true, "least_direct_gap_eV": 1.16, "density_g_per_cm3": 3.74, "volume_Å3_per_atom": 27.16, "magnetic_order": "ferromagnetic", "kind_of_order_is_decided_in_this_method": false, "net_moment_μB_per_formula_unit": 1.0, "dimensions_of_bonding": 3, "is_polar": false, "nearest_neighbours_Å": {"Cu–Cl": 2.29, "Ba–Cl": 3.1}, "neighbours": {"Ba": "9 Cl at 3.10 to 3.49 Å", "Cu": "6 Cl (2 at 2.29, 2 at 2.34 and 2 at 2.83 Å) [CuCl₆ octahedron, uneven bonds, angles 84 to 96°]", "Cl1": "1 Cu at 2.29 Å and 3 Ba (1 at 3.18, 1 at 3.20 and 1 at 3.49 Å)", "Cl2": "1 Cu at 2.83 Å and 3 Ba (1 at 3.10 and 2 at 3.15 Å)", "Cl3": "1 Cu at 2.34 Å and 3 Ba (2 at 3.14 and 1 at 3.22 Å)"}, "shortest_distances_of_other_pairs_Å": {"Ba–Cu": 3.9}, "lowest_mixture_of_other_formulas": [{"formula": "BaCl2", "space_group": "Pnma", "share_of_atoms": 0.667, "formation_energy_eV_per_atom": -3.03, "structure_is_from": "the Materials Project"}, {"formula": "CuCl2", "space_group": "C2/m", "share_of_atoms": 0.333, "formation_energy_eV_per_atom": -0.804, "structure_is_from": "the Materials Project"}], "energy_above_that_mixture_meV_per_atom": 11}, "notes_on_the_results": {"notes": ["The lowest orders that were compared lie within 1 meV per magnetic atom of each other, so in this method the crystal would order only below about 10 K, if at all, unless other pairs of spins couple more strongly.", "Through its 9 Cl, Ba shares faces with 2 Ba and 2 Cu, edges with 2 Ba and 1 Cu, and corners with 8 Ba and 1 Cu. Through its 6 Cl, Cu shares faces with 4 Ba, edges with 2 Ba, and corners with 2 Ba.", "The relaxed crystal is itself among the listed phases, one from Alexandria.", "The magnetic order is undecided, since the lowest states are too close to rank with confidence.", "The band gap is direct, at Γ. Both edges of the gap belong to the minority spin."], "on_the_method": {"known_error": "On compounds with a large volume per atom in our tests, it missed measured formation enthalpies by 0.06 eV per atom and volumes by 1.7% on average. Its competing phases and elements may have used any of our builds. Put on one zero, their energies agreed within 0.13 meV per atom in nine of ten, but about one magnetic run in fifty ended in another state."}}, "run_times": {"relaxation_and_ground_state": ["The learned potential PET-MAD, first guess at the structure, which DFT may not use (18 atoms): 16 s on 4 vCPUs (AMD EPYC).", "r²SCAN+rVV10 single point, 9 runs (spin-polarised): from 8 s (18 atoms, 12 k-points, light settings) to 53 s (36 atoms, 48 k-points) on 16 vCPUs (Intel Xeon), summing to 3.1 min.", "r²SCAN+rVV10 single point, 5 runs (18 atoms, light settings): from 12 s (12 k-points) to 24 s (16 k-points, spin-polarised) on 4 vCPUs (Intel Xeon), summing to 1.7 min.", "r²SCAN+rVV10 relaxation (18 atoms, 24 k-points, spin-polarised, 5 steps): 20 s on 16 vCPUs (Intel Xeon).", "r²SCAN+rVV10 single point with band energies, 2 runs (18 atoms, 96 k-points, spin-polarised): 31 s (bands at 6 k-points) and 70 s (bands at 73 k-points) on 16 vCPUs (Intel Xeon).", "Together these used 90 vCPU-minutes."]}}